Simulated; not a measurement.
{"formula": "Li5TaO5", "space_group": "C2/c", "property": "dielectric response", "method": {"name": "r²SCAN perturbation theory, at 0 K", "program": "dft", "known_error": "In our tests against measurements, in r²SCAN, electronic permittivities under 5, in transition metals' compounds, were typically 10% off (4 crystals), and static ones under 20 were 4% off (85, mostly measured at room temperature)."}, "notes": ["The indices and the reflectance, at normal incidence, hold well below the gap and above the vibrations, and the polarisability is by Clausius and Mossotti's relation. A single permittivity is a mean over directions, and the single index and the reflectance follow from the mean electronic permittivity. The principal indices are listed lowest first, and the birefringence is their spread.", "Tensors have x along a and y in the plane of a and b, and a Born tensor is that of the atom at its site's listed position, with a row for each direction of the field. An element's sites are numbered in the structure's order.", "The listed frequencies are harmonic, at Γ and transverse, with each degenerate set given once. Stability away from Γ wasn't calculated.", "The values leave out spin–orbit coupling.", "The remaining notes are on the crystal's structure and ground state.", "In a wide-gap oxide of Ti, V, Nb, Ta, Mo or W, the gap in r²SCAN is typically 0 to 15% below the measured edge of absorption, by our tests."], "caution": "The crystal's structure or ground state is in some doubt; see the notes after the results.", "values": {"static_permittivity": 9.61, "electronic_permittivity": 3.03, "ionic_permittivity": 6.58, "refractive_index": 1.74, "principal_refractive_indices": [1.707, 1.74, 1.778], "birefringence": 0.071, "reflectance_below_the_gap": 0.073, "electronic_polarisability_Å3_per_formula_unit": 10.9, "static_permittivity_tensor": [[10.4, 0, 2.6], [0, 8.13, 0], [2.6, 0, 10.3]], "electronic_permittivity_tensor": [[3.05, 0, 0.05], [0, 2.91, 0], [0.05, 0, 3.14]], "born_charges_e": [{"site": "Li1", "mean": 1.05, "tensor": [[1.37, 0, -0.01], [0, 1.01, 0], [-0.05, 0, 0.77]]}, {"site": "Li2", "mean": 0.98, "tensor": [[0.8, -0.18, -0.11], [-0.18, 1.02, 0.03], [-0.08, -0.13, 1.11]]}, {"site": "Li3", "mean": 1.13, "tensor": [[1.17, -0.16, 0.07], [-0.13, 1.11, -0.1], [0.11, -0.06, 1.1]]}, {"site": "Ta", "mean": 4.3, "tensor": [[4.64, 0, 0.56], [0, 3.18, 0], [0.52, 0, 5.08]]}, {"site": "O1", "mean": -1.74, "tensor": [[-1.08, 0, -0.1], [0, -2.88, 0], [-0.1, 0, -1.27]]}, {"site": "O2", "mean": -1.92, "tensor": [[-2.14, 0.52, 0.61], [0.5, -1.37, -0.36], [0.58, -0.55, -2.23]]}, {"site": "O3", "mean": -1.99, "tensor": [[-2.29, 0.23, -0.8], [0.17, -1.42, 0.09], [-0.8, 0.2, -2.27]]}], "infrared_active_frequencies_cm-1": [138, 161, 201, 235, 237, 246, 260, 291, 300, 316, 323, 353, 362, 378, 387, 399, 411, 430, 433, 453, 466, 508, 520, 526, 570, 584, 620, 654, 750, 825], "permittivity_that_each_adds": [0.47, 0.0, 0.1, 0.03, 0.44, 0.85, 0.08, 0.51, 0.05, 0.09, 0.15, 0.04, 0.44, 0.8, 0.27, 0.09, 0.46, 0.02, 0.31, 0.0, 0.29, 0.03, 0.13, 0.37, 0.03, 0.06, 0.02, 0.3, 0.13, 0.01], "other_optical_frequencies_cm-1": [71, 119, 132, 145, 218, 224, 237, 263, 295, 313, 316, 325, 336, 363, 369, 384, 390, 403, 404, 422, 464, 468, 479, 485, 504, 510, 530, 542, 606, 613, 721, 770, 832], "highest_polar_longitudinal_frequency_cm-1": 845}, "structure": {"cell": {"a": 5.664, "b": 9.209, "c": 8.971, "beta": 104.5}, "sites": [["Li", "4e", 0, 0.1703, 0.25], ["Li", "8f", 0.1243, 0.3256, 0.0601], ["Li", "8f", 0.1583, 0.1148, 0.5415], ["Ta", "4e", 0, 0.5875, 0.25], ["O", "4e", 0, 0.3855, 0.25], ["O", "8f", 0.1586, 0.3312, 0.6061], ["O", "8f", 0.1871, 0.1127, 0.0883]], "relaxed_in": "r²SCAN", "starting_structure": "a calculated one from the Materials Project"}, "ground_state": {"method": "r²SCAN", "program": "dft", "energy_above_hull_meV_per_atom": 42, "magnetic_order": "none"}, "notes_on_the_results": {"notes": ["Of the 6.58 that the ions add to the mean permittivity, 0.85 comes from the vibration at 246 cm⁻¹ (kinetic energy 42% Li, 38% O and 20% Ta) and 0.80 from that at 378 cm⁻¹ (74% Li and 26% O). The lowest vibration that adds 0.1 or more is at 138 cm⁻¹ (82% O and 18% Li), and adds 0.47. The polar vibrations' mean frequency, weighted by what each adds and taken over inverse squares, is 286 cm⁻¹.", "The lowest optical vibration's kinetic energy is 50% Ta and 45% O, and the highest one's 99% O.", "The structure's symmetry forbids piezoelectricity.", "The remaining notes are on the crystal's structure and ground state.", "Another structure of this formula, one from the Materials Project in space group C2/m, lies 38 meV per atom below the crystal."]}, "run_times": {"this_property": ["r²SCAN DFPT Γ-point phonons, permittivity and Born charges with their ground state (22 atoms, 45 k-points, further k-points of its own for the field's response): 37 s on 16 vCPUs (AMD EPYC)."]}}